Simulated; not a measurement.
{"subject": "Si₃Ge with P on 1.04% of the Si sites (3.8×10²⁰ cm⁻³)", "series": ["Dopants on 1.04% of the Si sites of Si₃Ge (3.8×10²⁰ cm⁻³)", "P on Si in Si₃Ge"], "host": {"name": "Si₃Ge", "space_group": "P-4m2", "conventional_vectors_ang": {"a": [0.0, -3.886, 0.0], "b": [3.886, 0.0, 0.0], "c": [0.0, 0.0, 5.493]}, "about": "Its lattice was relaxed beforehand in our DFT code, with r²SCAN. It's an ordered model of an alloy whose real crystals are usually disordered.", "conduction_edge_at": "M", "valence_edge_at": "Γ"}, "cell": {"about": "One neutral dopant in a periodic cell with the undoped lattice, so the dopants form an ordered array, all of them substitutional, with no pairs, clusters or compensating defects. It doesn't show whether so much can be dissolved, or how much of it would be active in a real sample. In particular, one neutral dopant can't form a negative DX centre by taking another's electron.", "formula": "Ge32Si95P", "nearest_dopants_apart_ang": 15.5, "vectors_ang": [[7.771, 7.771, 10.985], [7.771, -7.771, -10.985], [-7.771, 7.771, -10.985]]}, "structure": {"method": "r²SCAN in VASP 6.6.1 (our patched build), on a k-mesh of 3×3×3, through Γ, with our own optimiser. PBEsol first relaxed 12 starts with no symmetry in a cell of 64 atoms: the dopant on each of the 2 distinct sites, and on the best one or two, with its neighbours moved out or in, with a bond broken in either of two ways, and shaken. r²SCAN then relaxed the lowest few there, each with the symmetry that it nearly had, and the best once more with no symmetry and a bond stretched. The lowest, and up to three others that might be lower at this concentration, were then relaxed in this cell. A form with less symmetry is taken only if it's lower by about 0.03 eV. In r²SCAN, a dopant whose valence differs from the replaced atom's began with a moment, and unless one is given lost it, or was lower without it. A hybrid's own relaxation, which wasn't run, might trap a carrier that this leaves free.", "site": "Si 1c, beside 4 Si", "point_group": "-42m", "keeps_the_site's_symmetry": true, "dopant's_move_ang": 0.0, "bonds_ang": ["Si 2.355", "Si 2.355", "Si 2.355", "Si 2.355"], "the_replaced_atom's_bonds_ang": ["Si 2.362", "Si 2.362", "Si 2.362", "Si 2.362"], "atoms_near_the_dopant_ang": ["P 0.000 0.000 0.000", "Si -1.937 0.000 -1.340", "Si 0.000 -1.937 1.340", "Si 0.000 1.936 1.340", "Si 1.936 0.000 -1.340", "Ge -1.928 -1.954 -2.744", "Ge -1.954 -1.928 2.744", "Ge -1.928 1.954 -2.744", "Si 0.000 3.881 -0.018", "Ge 1.954 -1.928 2.744", "Ge 1.927 -1.954 -2.744", "Si 3.881 0.000 0.018", "Ge -1.954 1.928 2.744", "Ge 1.954 1.927 2.744", "Ge 1.927 1.954 -2.744", "Si 0.000 -3.881 -0.017", "Si -3.881 0.000 0.018"], "other_forms": [{"energy_over_it_eV": 0.01, "site": "Si 2g, beside 2 Si and 2 Ge", "point_group": "mm2", "keeps_the_site's_symmetry": true, "dopant's_move_ang": 0.01, "bonds_ang": ["Si 2.346", "Si 2.346", "Ge 2.421", "Ge 2.421"]}], "notes": ["Another site or form lies close, and the other methods might prefer it."]}, "lattice_strain": {"method": "r²SCAN in VASP 6.6.1 (our patched build): the doped cell's stress, less the undoped cell's and corrected for the plane waves' cutoff and the forces left on its atoms, over the host's stiffness. This is the strain that would free the cell, to first order, averaged over the dopant's orientations. It includes the free carriers' own effect. The bands below are at the undoped lattice, and the gap's further change is the undoped host's under this strain, in r²SCAN.", "known_error": "Against measured lattices, for 17 dopants in Si, Ge, diamond, GaAs, GaSb and two oxides, the median error in the strain over the dopants' density was 0.25 Å³, or 9%, with every sign right, which passed our check. In those oxides, Nb's in SrTiO₃ was 1% too large, and Sn's in In₂O₃ 37% too small. It has no layered host. ", "mean_linear_strain_percent": -0.068, "by_axis_percent": {"across c": -0.1, "along c": -0.002}, "linear_strain_over_the_dopants'_density_ang3": -1.79, "gap's_further_change_eV": -0.009}, "bands": {"method": "Each method is a self-consistent run in VASP 6.6.1 (our patched build) on the structure above, with a Gaussian smearing of 0.08 eV and no spin–orbit coupling. Our own script unfolds its orbitals by projecting them on the host's Bloch states. A doped cell's band edge is where most of the weight of the host's edge state has gone, so the dopant's own states may lie in the gap beyond it. Where the dopant splits degenerate states, an edge or valley is the mean of those that fold onto one k-point of the cell. Changes are from the same cell with no dopant, and an edge's own shift is against the mean potential at the cores of the host's atoms beyond the dopant's neighbours. A share on an atom is that of the weight within all the atoms' spheres. Carriers count as free where over half of their orbital (or 35%, if that gives a whole number of them) lies on the host's few states nearest the edge, or nearly all on its nearest dozen, and the edge itself holds some. Two filled orbitals that share one such state evenly count as one. The plane waves reach 330 eV, with the PAW files Ge_GW, P_GW and Si_GW. The undoped host's Fermi surface for that many carriers comes from fine k-meshes of its primitive cell, in the same method, at 0 K, and gives the rigid bands' values. The unfolded band's shift and slope at 2 pairs of k-points then give the values with the dopant, and those with the same carriers in a uniform background in its place. Those points lie away from the array's Bragg planes, on HSE06's surface for the nearest of 0.5, 1, 2 or 3 carriers in the cell. An ordered array also slows an orbital just by mixing in the host's states that it folds nearby, as a random alloy wouldn't. So the slope is divided by that which the same mixture of up to 14 of the nearest would have in the rigid bands. The Fermi level and the edges keep the array's repulsion between those states, except among nearly level ones, whose mean is taken. The optical mass is ne²/ε₀ωp², with ωp unscreened, so a measured plasma edge lies lower by about √ε∞. It has no enhancement by phonons. None of these functionals has the carriers' dynamical screening, which narrows a real doped crystal's gap, and only the hybrid has part of their exchange. The array folds host states near the conduction edge onto each other, and the dopant's self-consistent potential mixes them. The scattering potential is the root-mean-square matrix element between those that first become nearly level, about 0.21 eV from the edge and 0.57 Å⁻¹ apart, times the cell's volume. Where a second band is nearly level at the same wavevector, the mean includes the element with it too, which may be zero by symmetry. In the Born approximation the rate of scattering between them goes as its square. It isn't a mobility, and says nothing of scattering between other states. It's left out where the dopant mixes them strongly with further levels.", "known_error": "The masses missed our check against measured plasma energies: for 10 pairs of host and dopant, HSE06's median error was 32%, and the meta-GGAs' 19 to 34%. In HSE06, Mo in In₂O₃ got no mass, and counts as a miss. P in Ge was within 1%, Sn in In₂O₃ about 10% too light, C in GaAs 45% too heavy, and Nb in SrTiO₃ 65% too light. Two labs' masses for Al in ZnO themselves differ by a factor of 1.8. The rise of the absorption edge, or of the Fermi level over the valence edge, missed our check: for 10 donors in oxides and GaN, HSE06's was always above the measured one, by a median of 0.24 eV, or 82%, and the meta-GGAs' by 0.23 to 0.29 eV. It had the right order in 39 of the 41 pairs of one lab's samples that differ by over 0.05 eV. The gap's narrowing by carriers missed our check: for Si in β-Ga₂O₃ and Zn in GaAs, HSE06 gave only about 12% of that inferred from measurements, and the meta-GGAs about 5%. In our tests on F in ZnO and Al in Si, a cutoff of 620 eV with finer grids moved the meta-GGAs' change of gap, Fermi level and mass by at most 1%. For Al in 54 atoms of Si, a finer k-mesh moved HSE06's by 3%, 1% and under 1%. The array's shape matters. For 147 dopants in two shapes of cell, scaled to one concentration, r²SCAN's change of gap differed by a median of 0.012 eV (28% of it), and for one in ten by over 0.04 eV, or more than its own size. Between two shapes of cell, for 120 donors and acceptors in r²SCAN, the dopant's effect on the Fermi level differed by a median of 0.006 eV (2% of its depth), and for one in ten by over 0.04 eV (9%). Its effect on the mass differed by under 4% of the mass for nine in ten. ", "HSE06, a screened hybrid": {"k_mesh": "2×2×2, shifted off Γ", "spin": "It was run without spin.", "outcome": "Each dopant gives 1 free electron to the host's conduction band, or 3.8×10²⁰ cm⁻³.", "undoped_gap_eV": 0.905, "gap_change_eV": -0.012, "conduction_edge": {"shift_eV": -0.035, "weight_kept_percent": 100, "on_the_dopant_percent": 0.6}, "valence_edge": {"shift_eV": -0.023, "weight_kept_percent": 99, "on_the_dopant_percent": 0.5}, "next_valleys": [{"band": "conduction", "at": "0.33 of the way from Γ to Z", "from_the_edge_when_undoped_eV": 0.18, "change_eV": -0.021}], "free_electrons": {"with_the_dopant": {"fermi_level_above_the_conduction_edge_eV": 0.3, "fermi_level_above_the_valence_edge_eV": 1.194, "optical_mass_in_electron_masses": 0.415, "unscreened_plasma_energy_eV": 1.12}, "undoped_in_a_uniform_background": {"gap_change_eV": -0.017, "fermi_level_above_the_conduction_edge_eV": 0.301, "optical_mass_in_electron_masses": 0.417, "unscreened_plasma_energy_eV": 1.12}, "undoped_with_rigid_bands": {"fermi_level_above_the_conduction_edge_eV": 0.297, "optical_mass_in_electron_masses": 0.42, "optical_mass_by_axis": {"across c": 0.468, "along c": 0.349}, "unscreened_plasma_energy_eV": 1.11, "states_at_the_fermi_level_per_eV_cm3": 3e+21}}, "band_at_the_fermi_surface": {"slope_over_the_undoped_band's": 1.01, "at_each_pair_of_k_points": [1.01, 1.01], "with_only_the_seven_nearest_put_down_to_the_array": 1.01, "with_the_array's_own_slowing": 1.0, "weight_kept_percent": 99, "on_the_dopant_percent": 0.9, "mostly_in_its_shell": "d", "on_the_replaced_atom_when_undoped_percent": 0.3}, "scattering_potential_for_electrons_eV_ang3": 24.0}, "r²SCAN, a meta-GGA": {"k_mesh": "4×4×4, shifted off Γ", "spin": "It was run without spin.", "outcome": "Each dopant gives 1 free electron to the host's conduction band, or 3.8×10²⁰ cm⁻³.", "undoped_gap_eV": 0.553, "gap_change_eV": 0.001, "conduction_edge": {"shift_eV": -0.023, "weight_kept_percent": 100, "on_the_dopant_percent": 0.7}, "valence_edge": {"shift_eV": -0.025, "weight_kept_percent": 99, "on_the_dopant_percent": 0.5}, "next_valleys": [{"band": "conduction", "at": "0.33 of the way from Γ to Z", "from_the_edge_when_undoped_eV": 0.189, "change_eV": -0.018}], "free_electrons": {"with_the_dopant": {"fermi_level_above_the_conduction_edge_eV": 0.298, "fermi_level_above_the_valence_edge_eV": 0.852, "optical_mass_in_electron_masses": 0.429, "unscreened_plasma_energy_eV": 1.1}, "undoped_in_a_uniform_background": {"gap_change_eV": 0.0, "fermi_level_above_the_conduction_edge_eV": 0.298, "optical_mass_in_electron_masses": 0.431, "unscreened_plasma_energy_eV": 1.1}, "undoped_with_rigid_bands": {"fermi_level_above_the_conduction_edge_eV": 0.299, "optical_mass_in_electron_masses": 0.43, "optical_mass_by_axis": {"across c": 0.476, "along c": 0.361}, "unscreened_plasma_energy_eV": 1.1, "states_at_the_fermi_level_per_eV_cm3": 3.1e+21}, "rigid_bands'_change_with_spin_orbit_coupling": {"fermi_level's_depth_eV": -0.001, "optical_mass_percent": 0}}, "band_at_the_fermi_surface": {"slope_over_the_undoped_band's": 1.0, "at_each_pair_of_k_points": [1.0, 1.01], "with_only_the_seven_nearest_put_down_to_the_array": 1.0, "with_the_array's_own_slowing": 0.99, "weight_kept_percent": 99, "on_the_dopant_percent": 1.0, "mostly_in_its_shell": "d", "on_the_replaced_atom_when_undoped_percent": 0.3}, "scattering_potential_for_electrons_eV_ang3": 22.0}, "TASK, a meta-GGA made for band gaps": {"k_mesh": "4×4×4, shifted off Γ", "spin": "It was run without spin.", "outcome": "Each dopant gives 1 free electron to the host's conduction band, or 3.8×10²⁰ cm⁻³.", "undoped_gap_eV": 0.757, "gap_change_eV": -0.011, "conduction_edge": {"shift_eV": -0.039, "weight_kept_percent": 100, "on_the_dopant_percent": 0.7}, "valence_edge": {"shift_eV": -0.028, "weight_kept_percent": 99, "on_the_dopant_percent": 0.5}, "next_valleys": [{"band": "conduction", "at": "0.33 of the way from Γ to Z", "from_the_edge_when_undoped_eV": 0.254, "change_eV": -0.011}], "free_electrons": {"with_the_dopant": {"fermi_level_above_the_conduction_edge_eV": 0.349, "fermi_level_above_the_valence_edge_eV": 1.095, "optical_mass_in_electron_masses": 0.429, "unscreened_plasma_energy_eV": 1.1}, "undoped_in_a_uniform_background": {"gap_change_eV": -0.014, "fermi_level_above_the_conduction_edge_eV": 0.35, "optical_mass_in_electron_masses": 0.43, "unscreened_plasma_energy_eV": 1.1}, "undoped_with_rigid_bands": {"fermi_level_above_the_conduction_edge_eV": 0.347, "optical_mass_in_electron_masses": 0.431, "optical_mass_by_axis": {"across c": 0.493, "along c": 0.344}, "unscreened_plasma_energy_eV": 1.1, "states_at_the_fermi_level_per_eV_cm3": 2.8e+21}}, "band_at_the_fermi_surface": {"slope_over_the_undoped_band's": 1.01, "at_each_pair_of_k_points": [1.0, 1.01], "with_only_the_seven_nearest_put_down_to_the_array": 1.01, "with_the_array's_own_slowing": 1.0, "weight_kept_percent": 99, "on_the_dopant_percent": 1.0, "mostly_in_its_shell": "d", "on_the_replaced_atom_when_undoped_percent": 0.3}, "scattering_potential_for_electrons_eV_ang3": 29.0}, "LAK, a meta-GGA made for gaps and bonding": {"k_mesh": "4×4×4, shifted off Γ", "spin": "It was run without spin.", "outcome": "Each dopant gives 1 free electron to the host's conduction band, or 3.8×10²⁰ cm⁻³.", "undoped_gap_eV": 0.928, "gap_change_eV": 0.001, "conduction_edge": {"shift_eV": -0.024, "weight_kept_percent": 99, "on_the_dopant_percent": 0.7}, "valence_edge": {"shift_eV": -0.025, "weight_kept_percent": 99, "on_the_dopant_percent": 0.5}, "next_valleys": [{"band": "conduction", "at": "0.33 of the way from Γ to Z", "from_the_edge_when_undoped_eV": 0.156, "change_eV": -0.023}], "free_electrons": {"with_the_dopant": {"fermi_level_above_the_conduction_edge_eV": 0.266, "fermi_level_above_the_valence_edge_eV": 1.195, "optical_mass_in_electron_masses": 0.435, "unscreened_plasma_energy_eV": 1.09}, "undoped_in_a_uniform_background": {"gap_change_eV": 0.003, "fermi_level_above_the_conduction_edge_eV": 0.266, "optical_mass_in_electron_masses": 0.438, "unscreened_plasma_energy_eV": 1.09}, "undoped_with_rigid_bands": {"fermi_level_above_the_conduction_edge_eV": 0.268, "optical_mass_in_electron_masses": 0.438, "optical_mass_by_axis": {"across c": 0.484, "along c": 0.367}, "unscreened_plasma_energy_eV": 1.09, "states_at_the_fermi_level_per_eV_cm3": 3.2e+21}}, "band_at_the_fermi_surface": {"slope_over_the_undoped_band's": 1.01, "at_each_pair_of_k_points": [1.0, 1.01], "with_only_the_seven_nearest_put_down_to_the_array": 1.01, "with_the_array's_own_slowing": 0.99, "weight_kept_percent": 98, "on_the_dopant_percent": 1.1, "mostly_in_its_shell": "d", "on_the_replaced_atom_when_undoped_percent": 0.4}, "scattering_potential_for_electrons_eV_ang3": 22.0}, "agreement": "The methods agree on the number of free carriers. At the undoped lattice the gap narrows in HSE06 and TASK, and changes by no more than 0.01 eV in r²SCAN and LAK. Against the rigid bands', the optical mass changes by no more than 8% in HSE06, r²SCAN, TASK and LAK."}, "run_times": ["PBEsol relaxation of a doped cell in VASP, 12 runs (64 atoms): 214 to 489 s each on 8 vCPUs (AMD EPYC, Intel Xeon).", "r²SCAN relaxation of a doped cell in VASP (64 atoms): 371 s on 16 vCPUs (Intel Xeon).", "r²SCAN relaxation of a doped cell in VASP, 4 runs (64 to 128 atoms): 568 to 1,197 s each on 32 vCPUs (AMD EPYC, Intel Xeon).", "r²SCAN bands of the doped cell in VASP (128 atoms): 1,800 s on 32 vCPUs (AMD EPYC).", "r²SCAN stress of the doped cell in VASP (128 atoms): 2,089 s on 32 vCPUs (AMD EPYC).", "r²SCAN stress of the undoped cell in VASP (128 atoms): 2,917 s on 32 vCPUs (AMD EPYC).", "r²SCAN bands of the undoped cell in VASP (128 atoms): 1,447 s on 32 vCPUs (AMD EPYC).", "r²SCAN bands of the undoped cell with carriers in a uniform background in VASP (128 atoms): 1,881 s on 32 vCPUs (AMD EPYC).", "TASK bands of the doped cell in VASP (128 atoms): 1,609 s on 32 vCPUs (AMD EPYC).", "TASK bands of the undoped cell in VASP (128 atoms): 2,123 s on 32 vCPUs (AMD EPYC).", "TASK bands of the undoped cell with carriers in a uniform background in VASP (128 atoms): 1,611 s on 32 vCPUs (AMD EPYC).", "LAK bands of the doped cell in VASP (128 atoms): 1,735 s on 32 vCPUs (AMD EPYC).", "LAK bands of the undoped cell in VASP (128 atoms): 1,514 s on 32 vCPUs (AMD EPYC).", "LAK bands of the undoped cell with carriers in a uniform background in VASP (128 atoms): 1,284 s on 32 vCPUs (AMD EPYC).", "HSE06 bands of the doped cell in VASP (128 atoms): 11,023 s on 32 vCPUs (Intel Xeon).", "HSE06 bands of the undoped cell in VASP (128 atoms): 10,335 s on 32 vCPUs (AMD EPYC).", "HSE06 bands of the undoped cell with carriers in a uniform background in VASP (128 atoms): 11,330 s on 32 vCPUs (AMD EPYC)."]}